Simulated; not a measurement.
{"formula": "LaNiGa2", "space_group": "Cmmm", "property": "thermal expansion", "method": {"name": "harmonic phonons by finite displacements in r²SCAN", "program": "Our DFT code for the forces and phonopy 4.13 for the interpolation, with our own scripts for the force constants and sums", "known_error": "In our tests of r²SCAN, 11 of 136 crystals with a measured structure had an imaginary mode, and in 7 crystals whose lowest mode was at 20i to 73i cm⁻¹, VASP's lay within 9 cm⁻¹ of it."}, "notes": ["The electrons are smeared by 0.15 eV, which weakens any anomaly that comes from the Fermi surface.", "In a metal an imaginary mode can depend on the functional: in our test on a compound without moments, one of about 70i cm⁻¹ in r²SCAN was a real 75 in PBEsol.", "The k-points can move a metal's low modes far: in our tests a denser mesh raised one by half in one metal, and made a large imaginary one real in another.", "Wavevectors q are in the reciprocal axes of the conventional cell."], "structure": {"cell": {"a": 4.234, "b": 17.572, "c": 4.246}, "sites": [["La", "4i", 0, 0.3588, 0], ["Ni", "4j", 0, 0.0712, 0.5], ["Ga", "2a", 0, 0, 0], ["Ga", "2c", 0.5, 0, 0.5], ["Ga", "4j", 0, 0.2093, 0.5]], "relaxed_in": "r²SCAN", "starting_structure": "a calculated one from the Materials Project"}, "values": {"mean_linear_expansion_at_300_K_1e-6_per_K": null}, "ground_state": {"method": "r²SCAN", "program": "our DFT code", "energy_above_hull_meV_per_atom": 0, "magnetic_order": "none"}, "notes_on_the_results": {"notes": ["No expansion was calculated, since the quasi-harmonic approximation needs every phonon to be real.", "There are imaginary modes at 1 of the 6 wavevectors that were calculated. The lowest calculated mode is 25i cm⁻¹ at q = (1/2, 1/2, 1/2). It has 66% of its kinetic energy on Ga and 34% on La. Ga moves furthest. So the crystal, as calculated, would distort at 0 K, unless zero-point motion prevents it. Heat can make such a structure stable, which harmonic phonons can't show."]}, "run_times": {"this_property": ["Our DFT code, r²SCAN single point (8 atoms, 576 k-points): 37 s on 4 vCPUs (AMD EPYC).", "Our DFT code, r²SCAN single point, 48 runs: from 15 s (8 atoms, 576 k-points) to 4.7 min (16 atoms, 768 k-points) on 16 vCPUs, summing to 50 min.", "phonopy, phonon spectrum and thermal properties from given force constants (8 atoms): 2 s on 4 vCPUs (AMD EPYC).", "phonopy, phonon density of states from given force constants (8 atoms): 2 s on 4 vCPUs (AMD EPYC).", "Together these used 14 vCPU-hours."]}}